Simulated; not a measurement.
{"formula": "CdAlBiTe", "space_group": "R3m", "property": "electronic permittivity and Born charges", "method": {"name": "HSE06 perturbation theory, with the ions held, on the structure from r²SCAN+rVV10", "program": "dft", "known_error": "In our tests of HSE06 on 19 crystals without moments, the electronic permittivity was typically 2% from the measured one, and at worst 35% too low."}, "notes": ["The structure's stability wasn't tested in HSE06.", "The remaining notes are on the crystal's structure and ground state.", "Without spin–orbit coupling, the gap in r²SCAN+rVV10 of a compound of Pb, Bi or Po can be far wider than the real one, as it is in PbTe and Bi₂Te₃.", "With spin–orbit coupling a gap in r²SCAN+rVV10 is usually too narrow, so it needn't be nearer the real one than the gap without."], "caution": "Some of these results are doubtful; see the notes after them.", "values": {"electronic_permittivity": null, "refractive_index": null, "principal_refractive_indices": null, "birefringence": null, "reflectance_below_the_gap": null, "electronic_polarisability_Å3_per_formula_unit": null, "electronic_permittivity_tensor": null, "born_charges_e": null}, "structure": {"cell": {"a": 4.522, "c": 22.387}, "sites": [["Cd", "3a", 0, 0, 0], ["Al", "3a", 0, 0, 0.4989], ["Bi", "3a", 0, 0, 0.1271], ["Te", "3a", 0, 0, 0.6175]], "relaxed_in": "r²SCAN+rVV10", "starting_structure": "a calculated one, made by putting other elements into a structure from the Materials Project or the Crystallography Open Database and relaxing it with the learned potential PET-OMat"}, "ground_state": {"method": "r²SCAN+rVV10", "program": "dft", "energy_above_hull_meV_per_atom": 13, "magnetic_order": "none"}, "notes_on_the_results": {"notes": ["The numbers that follow are only as calculated, and are too unsure to count as results. The response to a field didn't converge with the k-points of our usual mesh, nor with those of a finer one.", "Electronic permittivity ε∞, with the ions held: 10.51 in the plane of a and b and 9.94 along c, with a mean of 10.32. Well below the gap and above the vibrations, the mean gives a refractive index of 3.212, and the birefringence is 0.089, with the lower index for a field along c.", "Born charges in e, as means over directions: Cd +2.17 (principal values +2.02, +2.02 and +2.46), Al +2.08, Bi −1.71 (principal values −1.96, −1.96 and −1.20), Te −2.54 (principal values −3.27, −2.17 and −2.17).", "Where the gap without exact exchange is narrow or closed, as it is here, HSE06's electronic permittivity can be far off.", "Spin–orbit coupling closes the gap in r²SCAN+rVV10, so these values, which leave it out, may be far off."]}, "run_times": {"this_property": ["HSE06 single point (4 atoms, 64 k-points): 15 s on 16 vCPUs (AMD EPYC).", "HSE06 DFPT permittivity and Born charges with their ground state, 2 runs (4 atoms): 4.9 min (64 k-points) and 6.8 min (256 k-points) on 16 vCPUs (AMD EPYC).", "Together these used 3.2 vCPU-hours."]}}